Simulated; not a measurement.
{"formula": "LaMn2Al9", "space_group": "P6/mmm", "property": "Bader charges", "method": {"name": "r²SCAN, with Bader's analysis of the density", "program": "our DFT code", "known_error": "In our tests on over 100 crystals, our DFT code's and VASP's mean charges of an element differed by 0.01 e in the median, and by about 0.3 e at most, in perchlorates, where our DFT code's match a calculation with all the electrons."}, "notes": ["Sites are numbered by element in the order of the structure's list, and are given only where an element's atoms differ by 0.05 e or more.", "A Bader charge is not an oxidation state: in a salt it's usually smaller, and in an alloy it also counts how the atoms share the space.", "Our own script averages the atoms' charges, and gives any maximum of the density on a bond between two like atoms of a non-metal or metalloid to those atoms.", "Electrons between the atoms, as in an electride, count as an atom's unless the density has a maximum there.", "The remaining notes are on the crystal's structure and ground state.", "r²SCAN can give a metal moments that are too large, or that the real one lacks, and can choose the wrong order."], "structure": {"cell": {"a": 8.023, "c": 3.846}, "sites": [["La", "1a", 0, 0, 0], ["Mn", "2c", "1/3", "2/3", 0], ["Al", "3f", 0.5, 0, 0], ["Al", "6m", 0.2109, 0.4218, 0.5]], "relaxed_in": "r²SCAN", "starting_structure": "a calculated one from the Alexandria database"}, "values": {"mean_charges_e": {"La": 1.44, "Mn": -4.5, "Al": 0.84}, "charges_of_unlike_sites_e": {"Al1": 1.39, "Al2": 0.57}, "mean_basin_volumes_Å3": {"La": 25.5, "Mn": 33.0, "Al": 13.7}}, "ground_state": {"method": "r²SCAN", "program": "our DFT code", "energy_above_hull_meV_per_atom": 79, "magnetic_order": "antiferromagnetic"}, "run_times": {"this_property": ["Our DFT code, r²SCAN single point with Bader charges (12 atoms, 468 k-points, spin-polarised): 42 s on 16 vCPUs (AMD EPYC)."]}}